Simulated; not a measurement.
{"formula": "Cs3Na2PuCl9", "space_group": "P-3m1", "property": "relaxed structure and formation energy", "method": {"name": "r²SCAN+U (U = 1 eV on Pu)", "program": "dft", "known_error": "On 18 oxides and halides of Np and Pu in our tests, each left out of the fit of its elements' energies, it missed measured formation enthalpies by 0.04 eV per atom on average, but, partly against estimated enthalpies, it put some halides 0.05 to 0.27 too low."}, "notes": ["A learned potential took the relaxation's first steps, and DFT finished it. No distortion of lower symmetry was looked for, except any that an order of spins or orbitals brings, so the crystal may be unstable against one.", "The values with spin–orbit coupling rest on a further run, with no atom moved and the spins started along c. All the others leave it out.", "The hull is built from a list of measured and predicted phases of these elements, in the same method. Most of those were relaxed by a learned potential and then loosely by DFT, which in a few left the potential's cell as it was.", "The energies of the metals with a U, and of O₂, F₂ and Cl₂, each have a shift that is fitted to measured formation enthalpies.", "The density takes Pu's mass number as 244.", "A label such as Cs1 counts that element's sites, in the structure's order.", "The formation energy is relative to bcc Cs, bcc Na, Pu's fitted energy and Cl₂'s fitted energy.", "Our list of phases has no other structure of this formula, so none was compared.", "The moments on plutonium are the spins alone, without the orbital moment, which opposes the spin and is usually as large or larger. The real moments on plutonium, and their order, may be quite different, or they may vanish.", "Plutonium has no stable isotope, so this crystal is radioactive.", "The formation energy isn't corrected for spin–orbit coupling.", "In our tests on NpO₂ and PuO₂, the gap in r²SCAN+U was 0.9 to 1.4 eV too narrow (against the measured gaps in McCleskey et al., J. Appl. Phys. 113, 013515, 2013).", "r²SCAN+U can choose the wrong magnetic order, or give one to a crystal that really has none."], "caution": "Some of these results are doubtful; see the notes after them.", "structure": {"cell": {"a": 7.621, "c": 9.6}, "sites": [["Cs", "1a", 0, 0, 0], ["Cs", "2d", "1/3", "2/3", 0.2776], ["Na", "2d", "1/3", "2/3", 0.8507], ["Pu", "1b", 0, 0, 0.5], ["Cl", "3e", 0.5, 0, 0], ["Cl", "6i", 0.1596, 0.8404, 0.6597]], "relaxed_in": "r²SCAN+U (U = 1 eV on Pu)", "before_relaxation": {"source": "a calculated one from the Alexandria database", "space_group": "P-3m1", "cell": {"a": 7.785, "c": 9.665}, "sites": [["Cs", "1a", 0, 0, 0], ["Cs", "2d", "1/3", "2/3", 0.2758], ["Na", "2d", "1/3", "2/3", 0.8527], ["Pu", "1b", 0, 0, 0.5], ["Cl", "3e", 0.5, 0, 0], ["Cl", "6i", 0.1578, 0.8422, 0.6551]]}}, "values": {"formation_energy_eV_per_atom": -2.181, "energy_above_hull_meV_per_atom": 28, "band_gap_eV": 0.59, "gap_is_direct": true, "least_direct_gap_eV": 0.59, "density_g_per_cm3": 3.47, "volume_Å3_per_atom": 32.19, "magnetic_order": "ferromagnetic", "kind_of_order_is_decided_in_this_method": false, "net_moment_μB_per_formula_unit": 4.0, "band_gap_with_spin_orbit_eV": 0.78, "dimensions_of_bonding": 3, "is_polar": false, "nearest_neighbours_Å": {"Pu–Cl": 2.6, "Na–Cl": 2.63, "Cs–Cl": 3.46}, "neighbours": {"Cs1": "12 Cl (6 at 3.81 and 6 at 3.89 Å) [CsCl₁₂ cuboctahedron]", "Cs2": "12 Cl (3 at 3.46, 6 at 3.86 and 3 at 4.33 Å) and 1 Na at 4.10 Å [CsCl₁₂ cuboctahedron]", "Na": "6 Cl (3 at 2.63 and 3 at 2.94 Å) [NaCl₆ octahedron, uneven bonds, angles 85 to 93°]", "Pu": "6 Cl at 2.60 Å [PuCl₆ octahedron]", "Cl1": "2 Na at 2.63 Å (180° apart) and 4 Cs (2 at 3.46 and 2 at 3.81 Å)", "Cl2": "1 Pu at 2.60 Å, 1 Na at 2.94 Å and 4 Cs (2 at 3.86, 1 at 3.89 and 1 at 4.33 Å)"}, "lowest_mixture_of_other_formulas": [{"formula": "Cs2PuCl6", "space_group": "P-3m1", "share_of_atoms": 0.6, "formation_energy_eV_per_atom": -2.257, "structure_is_from": "the Materials Project"}, {"formula": "NaCl", "space_group": "Fm-3m", "share_of_atoms": 0.267, "formation_energy_eV_per_atom": -2.086, "structure_is_from": "the Materials Project"}, {"formula": "CsCl", "space_group": "Pm-3m", "share_of_atoms": 0.133, "formation_energy_eV_per_atom": -2.236, "structure_is_from": "the Materials Project"}], "energy_above_that_mixture_meV_per_atom": 28}, "notes_on_the_results": {"notes": ["Another state ties with parallel spins, which are shown by convention.", "Through its 6 Cl, Na shares corners with 3 Na (Na–Cl–Na 180°) and 3 Pu. Through its 6 Cl, Pu shares corners with 6 Na. That count leaves out Cs.", "The magnetic order is undecided, since the lowest states are too close to rank with confidence. The spins lie 7.6 Å or more apart and hardly couple, so they would be paramagnetic at all but the lowest temperatures.", "Occupations of the f shells' natural orbitals, out of 1 for each spin, with U = 1 eV on Pu: Pu, majority 0.99 × 4, 0.18 × 2, 0.10 and minority 0.11 × 2, 0.10, 0.04 × 3, 0.00. These 5f orbitals are found without spin–orbit coupling, which would mix them, so the real states are combinations of them.", "The electrons with a U may settle in several states, and this is the lowest that a search found in this cell.", "The band gap is direct, at A. Both edges of the gap belong to the majority spin. The valence bands are as high at Γ, to within 0.01 eV.", "Spin–orbit coupling changes the gap by at most a third, and on average narrows the direct gaps by under a third of the least one, so the bands are taken not to be inverted by it."]}, "run_times": {"relaxation_and_ground_state": ["The learned potential PET-OMat, first guess at the structure, which DFT may not use (15 atoms): 7 s on 4 vCPUs (AMD EPYC).", "r²SCAN+U single point, 6 runs (15 atoms, spin-polarised): from 41 s (18 k-points, light settings) to 52 s (18 k-points) on 4 vCPUs (Intel Xeon), summing to 4.6 min.", "r²SCAN+U single point, 6 runs (spin-polarised): from 36 s (30 atoms, 32 k-points, light settings) to 3.2 min (30 atoms, 72 k-points) on 16 vCPUs (Intel Xeon), summing to 7.2 min.", "r²SCAN+U search for the lowest filling of the orbitals, 2 runs (15 atoms, 9 k-points, spin-polarised, light settings): 29 to 55 s each on 4 vCPUs (Intel Xeon).", "r²SCAN+U relaxation, 2 runs (15 atoms, spin-polarised): 64 s (36 k-points, 2 steps) and 84 s (18 k-points, 6 steps) on 16 vCPUs (Intel Xeon).", "r²SCAN+U single point with band energies, 2 runs (15 atoms, 144 k-points, spin-polarised): 39 s (bands at 8 k-points) and 46 s (bands at 38 k-points) on 16 vCPUs (Intel Xeon).", "r²SCAN+U single point with band energies (15 atoms, 36 k-points, bands at 8 k-points, spin-polarised): 90 s on 4 vCPUs (Intel Xeon).", "r²SCAN+U+SOC single point with band energies, 2 runs (15 atoms, 36 k-points): 3.0 min (bands at 8 k-points) and 5.7 min (with a search for the band edges over many further k-points) on 16 vCPUs (Intel Xeon).", "Together these used 5.8 vCPU-hours."]}}